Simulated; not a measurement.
{"formula": "ScRu2Sn2", "space_group": "Pmmn", "property": "optical response and colour of a metal", "method": {"name": "r²SCAN", "program": "dft", "known_error": "In our tests on 21 metals, its reflectance near 633 nm missed the measured one by 4 percentage points in the median, but by 19 to 28 in copper, TiN and AuAl₂, and in an earlier test by 38 in VN."}, "notes": ["The spectrum is that of independent particles, without local fields or spin–orbit coupling. The free electrons' damping isn't calculated, but taken as 0.1 eV. The transitions between bands are smeared by 0.1 eV, and their lifetimes, which would smooth peaks and dips, are left out.", "A reflectance is a flat surface's at normal incidence, and the colour is that of its mirror reflection in daylight. They and ε are means over polarisations. The film is free-standing and has that mean ε, and the sunlight is AM1.5G. The sphere is far smaller than the wavelength, and a value for a range is a mean over photon energy. The dip is the lowest clear local minimum from 390 to 750 nm, and its place is only rough.", "The lowest plasmon is taken as the first energy at which ε₁ rises through zero with an ε₂ under 2, or under 5 if that zero is sharp. The strongest peak of energy loss can lie far higher. Over 8 eV ε₁ often grazes zero, so the plasmon can be many eV wide, and another zero could have counted. Its energy hasn't been tested against measurement."], "values": {"unscreened_plasma_energy_of_free_electrons_eV": 3.77, "least_unscreened_plasma_energy_over_polarisations_eV": 2.86, "polarisation_of_plasmon_and_onset": "along b", "lowest_plasmon_eV": 15.57, "interband_onset_eV": null, "reflectance_percent": {"450 nm": 42, "550 nm": 43, "633 nm": 50, "650 nm": 50}, "permittivity_at_633_nm": {"ε1": 0.69, "ε2": 17}, "dip_in_reflectance": {"wavelength_nm": 410, "reflectance_percent": 41}, "interband_ε2": {"0.5 eV": 58, "0.75 eV": 45, "1 eV": 29, "1.25 eV": 22, "1.5 eV": 18, "2 eV": 16, "3 eV": 12, "5 eV": 11}, "colour_CIELAB": {"L*": 73, "a*": 6, "b*": 4, "C*": 7}, "sunlight_absorbed_by_an_opaque_piece_percent": 46, "daylight_through_a_10_nm_film_percent": 33, "width_of_hyperbolic_range_eV": 0.0, "absorption_of_a_small_sphere_in_water_um2_per_um3": {"400 to 700 nm": 16, "700 to 1350 nm": 6.8}, "mean_interband_ε2_from_800_to_2500_nm": 33}, "structure": {"origin_choice": 2, "cell": {"a": 4.41, "b": 4.503, "c": 9.633}, "sites": [["Sc", "2a", 0.25, 0.25, 0.1709], ["Ru", "2b", 0.25, 0.75, 0.0031], ["Ru", "2b", 0.25, 0.75, 0.3409], ["Sn", "2a", 0.25, 0.25, 0.4973], ["Sn", "2a", 0.25, 0.25, 0.8363]], "relaxed_in": "r²SCAN", "starting_structure": "a calculated one from the Alexandria database"}, "ground_state": {"method": "r²SCAN", "program": "dft", "energy_above_hull_meV_per_atom": 90, "magnetic_order": "none"}, "notes_on_the_results": {"notes": ["The free electrons' plasma energy is 3.77 eV (4.0 along a, 4.3 along b and 2.9 along c). The plasmon is given for light polarised along b, where the crystal conducts best. That polarisation's ε₁ first rises through zero at 1.17 eV, but with an ε₂ of 20 that is too damped to count as a plasmon. The lowest zero that is sharp, or has little loss, is the plasmon at 15.57 eV.", "For light polarised along b, the ε₂ of the transitions between bands is already over 1 at 0.3 eV, the lowest energy that is looked at, so no onset is given. A clear window, in which it stays under 1 just above the plasmon, is looked for only where the plasmon lies under 5 eV.", "At 633 nm, by axis, ε is −2.2 + 14i along a, 2.0 + 20i along b and 2.3 + 16i along c. Depending on the polarisation, it reflects 52% along a, 52% along b and 48% along c, a contrast of 4 points.", "The absorption of a small sphere of it in water has no strong, clear peak between 0.5 and 5 eV, but rises to 45 μm² per μm³ by 5 eV. The sphere's plasmon needs ε₁ near −3.5 and a small ε₂.", "From 1.18 eV to 2.24 eV, ε₁ is negative for one polarisation and positive for another, and that is the widest of several such stretches. But to count as hyperbolic it has to be larger in size than ε₂ in both, and no such range is 0.05 eV wide. Within that stretch it comes nearest at 1.70 eV, where ε is −3.1 + 16i along a, 1.2 + 19i along b and 2.9 + 15i along c."]}, "run_times": {"this_property": ["r²SCAN single point with independent-particle optics (10 atoms, 294 k-points, 147-point k-mesh for the optics, 160 bands, k·p interpolation between the k-points): 1.9 min on 4 vCPUs (AMD EPYC)."]}}